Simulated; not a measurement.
{"material": "amorphous Sb₃₄As₂₀Se₄₆", "nominal_atomic_percent": {"As": 20.0, "Sb": 34.0, "Se": 46.0}, "how_its_cells_were_made": "A learned potential (a NEP) cooled 6 melts of about 100 atoms (starting temperature 1200 K) at 0.7 K/ps, under 0.3 GPa, and another, PET-MAD, annealed them. VASP, in r²SCAN+rVV10 without spin, then relaxed each glass's atoms and volume at 0 K. The melts were cooled under a load, which was chosen to bring six trial glasses near their measured densities. So fast a quench leaves more disorder than a real glass has, and the composition may really crystallise or unmix.", "cell": "Number 3 of 6. One cell's values scatter about the glass's.", "atoms_in_the_cell": {"As": 20, "Sb": 34, "Se": 46}, "structure": {"method": "A learned potential's quench, last relaxed in r²SCAN+rVV10 by our DFT code.", "cubic_cell_side_angstrom": 14.377, "positions_angstrom": {"As": [[9.82, 11.71, 5.24], [3.53, 8.12, 7.82], [13.44, 3.59, 5.31], [11.2, 4.11, 4.52], [3.79, 4.85, 10.1], [13.05, 10.83, 13.31], [5.72, 5.27, 8.61], [8.98, 7.13, 8.71], [11.05, 0.45, 14.17], [11.34, 13.78, 11.96], [10.69, 12.64, 0.99], [13.28, 3.56, 1.67], [11.01, 7.21, 11.87], [9.64, 8.77, 10.4], [13.0, 11.78, 1.22], [11.17, 2.65, 2.55], [11.95, 0.36, 3.4], [5.29, 11.91, 13.54], [6.68, 7.35, 9.5], [13.12, 8.36, 13.85]], "Sb": [[7.93, 0.32, 14.25], [7.11, 13.81, 8.19], [6.47, 12.52, 3.75], [3.39, 6.2, 1.66], [13.12, 4.1, 7.88], [3.95, 11.55, 8.84], [13.95, 12.72, 7.43], [1.88, 6.26, 8.8], [6.41, 2.91, 2.34], [0.56, 5.84, 5.0], [5.42, 5.43, 5.45], [3.77, 1.93, 1.25], [5.01, 9.17, 3.97], [12.39, 9.61, 2.68], [9.97, 3.89, 13.65], [10.5, 6.45, 2.12], [9.13, 9.7, 7.3], [5.36, 2.16, 10.7], [10.42, 11.44, 12.95], [0.96, 12.72, 3.88], [1.97, 0.52, 9.5], [1.55, 9.47, 6.46], [6.9, 8.67, 0.82], [9.55, 0.94, 10.63], [13.57, 1.56, 14.22], [3.09, 11.33, 0.65], [9.87, 2.35, 6.03], [6.87, 6.4, 11.97], [3.07, 1.95, 4.85], [8.36, 7.49, 4.36], [0.34, 3.63, 10.99], [0.5, 7.44, 11.97], [4.0, 6.52, 12.23], [1.08, 12.25, 12.04]], "Se": [[11.17, 9.94, 8.9], [6.31, 8.09, 6.03], [14.0, 1.77, 8.68], [5.3, 14.27, 14.04], [6.9, 11.31, 0.9], [2.76, 8.0, 4.21], [2.22, 10.09, 12.91], [2.0, 1.78, 11.78], [10.47, 8.84, 1.07], [10.48, 8.25, 5.55], [8.29, 10.58, 3.72], [11.76, 0.56, 5.77], [7.37, 2.71, 13.48], [8.17, 13.47, 5.61], [1.83, 13.43, 6.26], [1.65, 13.42, 14.26], [0.08, 8.47, 1.45], [5.67, 2.53, 4.91], [4.49, 11.41, 5.16], [3.57, 0.04, 3.14], [12.86, 7.02, 10.38], [4.31, 8.46, 0.43], [0.49, 10.68, 8.7], [12.25, 5.34, 0.34], [0.98, 5.13, 13.13], [3.58, 9.24, 9.96], [5.67, 5.96, 2.84], [2.43, 3.6, 2.93], [7.41, 8.84, 12.68], [14.33, 0.69, 3.15], [7.98, 0.76, 2.4], [9.69, 13.81, 8.54], [7.18, 3.47, 9.39], [10.63, 3.48, 8.2], [4.16, 1.43, 8.42], [7.99, 5.07, 5.43], [2.11, 4.63, 6.77], [8.54, 5.51, 0.78], [12.54, 2.72, 12.14], [6.56, 11.37, 8.93], [13.29, 11.61, 5.13], [7.05, 0.04, 10.95], [9.87, 5.16, 11.31], [4.53, 4.73, 14.13], [3.6, 13.03, 11.0], [14.03, 7.64, 6.66]]}}, "density": {"method": "The volume that VASP's r²SCAN+rVV10 gave after the learned potential's quench.", "known_error": "It was about 4% under the measured density in 32 chalcogenide glasses and films.", "g_per_cm3": 5.18}, "thermal_conductivity": {"method": "Calculated by the harmonic theory of Allen and Feldman, in r²SCAN+rVV10 without spin, by our plane-wave PAW DFT code. That relaxed the cell's atoms again at its volume, to 0.003 eV/Å, and found its force constants by perturbation theory, at 300 eV and Γ. They were interpolated to 4×4×4 wavevectors. The long-ranged forces of the Born charges are left out in this cell, where the filled and empty levels at that k-point, which may be a defect's, lie within 0.5 eV, and the levels there are smeared by 0.05 eV. A mode's diffusivity sums its couplings to the others by the heat flux, and we gave that sum's delta function a Gaussian's standard deviation of 0.35 meV, which is four spacings of the lower half of the modes. The modes have Bose–Einstein statistics, and the structure is frozen at every temperature. Anharmonicity, the long free paths of sound waves, any electrons' heat and a film's interfaces are left out.", "known_error": "It usually reads low, and it failed its check on changes. For about 35 chalcogenide glasses and films at room temperature, it gave a median of about 0.75 of the measured value, and 0.6 to 1.15 for eight in ten. Most bulk selenides read about 0.7, as did Ge₂Sb₂Te₅, the best-measured film, while one laboratory's films and two Te-rich glasses mostly read high. It followed the changes among bulk Ge–Ga–Se glasses, but among like tellurides it did worse than assuming none. Other temperatures are unchecked, and many such glasses soften or crystallise below 600 K.", "at_300_k_w_per_m_k": 0.152, "along_x_y_and_z_at_300_k_w_per_m_k": [0.134, 0.177, 0.144], "by_temperature_w_per_m_k": {"100 K": 0.138, "150 K": 0.146, "200 K": 0.149, "250 K": 0.151, "300 K": 0.152, "400 K": 0.153, "500 K": 0.153, "600 K": 0.154}}, "run_times": ["r²SCAN+rVV10 relaxation, perturbation theory and Allen–Feldman sums in our DFT code (100 atoms): 950 s on 16 vCPUs (AMD EPYC)."]}